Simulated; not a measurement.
{"formula": "ZrSnF6", "space_group": "P2/c", "property": "point defect", "of": {"defect": "Al on Zr's site"}, "method": {"name": "HSE06 supercell at one k-point, with the atoms held where r²SCAN+rVV10 left them after a search in PBEsol, and corrected for its size", "program": "VASP 6.6.1, with our DFT code for the band gap and the permittivities, and pydefect 0.10.1 for the correction", "known_error": "Only two deep acceptors' levels were checked, which were 0.06 and 0.13 eV deeper than measured; it binds localised holes less deeply than our study in r²SCAN, by up to 2 eV in the widest gaps."}, "notes": ["Charges from +3 to −1 were calculated, in a supercell of 96 atoms whose images lie 10.3 Å apart. There, at one mean-value k-point, away from Γ, VASP relaxed 19 defect structures with PBEsol, and then, with r²SCAN+rVV10, the best at each charge that the defect held. A relaxation stops, often at its first step in the second functional, once it is predicted to gain under 4 meV more in the first or 8 meV in the second, and that gain is counted. One that runs out of steps may have up to 50 meV left. The size correction (after Kumagai and Oba) uses a static permittivity of 10 to 26 by axis.", "This Al has no valence electron left to give once the defect's charge is −1, so at +1 and +3 the further holes are on the host's atoms. Only the nearest neighbours are listed, so longer bonds may be left out.", "The remaining notes are on the crystal's structure and ground state.", "The gap of a halide in r²SCAN+rVV10 is typically 25 to 35% too narrow, by our tests."], "caution": "Some of these results are doubtful; see the notes after them.", "values": {"host_band_gap_eV": 5.03, "stable_charges": null, "transition_levels": [{"charges": "+3/+1", "above_valence_band_eV": null, "below_conduction_band_eV": null}, {"charges": "+1/-1", "above_valence_band_eV": 1.52, "below_conduction_band_eV": 3.51}]}, "structure": {"cell": {"a": 6.614, "b": 5.128, "c": 7.319, "beta": 120.01}, "sites": [["Zr", "2e", 0, 0.02, 0.25], ["Sn", "2f", 0.5, 0.5294, 0.25], ["F", "4g", 0.1074, 0.1955, 0.0262], ["F", "4g", 0.2351, 0.3075, 0.4157], ["F", "4g", 0.3083, 0.1689, 0.8099]], "relaxed_in": "r²SCAN+rVV10", "starting_structure": "a measured one from the Crystallography Open Database"}, "ground_state": {"method": "r²SCAN+rVV10", "program": "our DFT code", "energy_above_hull_meV_per_atom": 0, "magnetic_order": "none"}, "notes_on_the_results": {"notes": ["VASP then ran HSE06 on four of the defect's structures and on the perfect cell, with the atoms held. Those are the states that were stable in r²SCAN or might become so, and the hybrid hasn't tested any other charge. The valence-band top is the perfect cell's highest level, moved by r²SCAN's step from its k-point to the true top, and the gap of 5.0 eV is HSE06's by our DFT code. These values leave out spin–orbit coupling, which narrows the ground state's gap by 0.04 eV.", "As the Fermi level rises through the gap, the defect's charge seems to go from +3 to +1, then −1. (+3/+1) isn't settled: at a charge of +2, its electron might trap itself in so polar a crystal, and no distortion that would trap it was calculated. Whatever that state's energy, the charges +3 and +1 cross 1.09 eV above the valence-band top and 3.94 eV below the conduction-band bottom. The charge of +1 may not be stable at all, since the state at a charge of +2 may lie lower. (+1/−1) lies 1.52 eV above the valence-band top and 3.51 eV below the conduction-band bottom. It takes more than one electron at once (negative U), and there the charge 0 lies 0.73 eV higher.", "Counting from the valence-band top, the study from r²SCAN+rVV10's energies, in the same gap, has (+3/+1) unsettled at 1.02 eV; (+1/0) unsettled at 1.34 eV; (0/−1) at 1.56 eV. That study's energy at a charge of 0 isn't plain r²SCAN's, whose self-interaction tends to spread a carrier. The trapped hole's energy is taken from its orbital, as calculated in the same structure without that carrier.", "At a charge of −1, it has 6 F at 1.80 to 1.92 Å, where Zr had 8 F at 2.04 to 2.27 Å (of which 2 F are now 2.96 to 3.13 Å away), and lies 0.5 Å off the site. At a charge of +1, it has 6 F at 1.79 to 1.85 Å, where Zr had 8 F at 2.04 to 2.27 Å (of which 2 F are now 3.12 to 3.16 Å away), and one F atom has moved 1.9 Å off its site. At a charge of +3, it has 6 F at 1.78 to 1.95 Å, where Zr had 8 F at 2.04 to 2.27 Å (of which 2 F are now 3.20 to 3.41 Å away), and lies 0.5 Å off the site, and 2 F atoms have moved 1.6 to 1.7 Å off their sites.", "With self-interaction taken out, the study in r²SCAN traps a hole 1.56 eV from the valence-band top, at a charge of 0. Methods can differ by half an eV or more on such a carrier, even on one structure.", "At a charge of +3 at least one starting structure didn't settle, or rearranged the whole cell, and is left out.", "HSE06 often makes so wide a gap too narrow, by a few tenths of an eV or, in the widest, by over 2 eV, so levels may lie further from one edge or both than is given, and one just inside the true gap may be missed.", "The remaining notes are on the crystal's structure and ground state.", "Only estimates put some other structures of this formula higher, so one may still be lower. They rest partly on a stored DFT result in our DFT code's r²SCAN, shifted by a fit to the scale of our DFT code's r²SCAN+rVV10, and partly on a structure that a learned potential relaxed, and DFT didn't."]}, "run_times": {"this_property": ["Our DFT code, r²SCAN single point (16 atoms, 48 k-points): 8 s on 4 vCPUs (AMD EPYC).", "Our DFT code, r²SCAN single point (16 atoms, 180 k-points): 6 s on 16 vCPUs (AMD EPYC).", "Our DFT code, r²SCAN single point with band energies (16 atoms, 48 k-points, bands at 103 k-points): 12 s on 16 vCPUs (Intel Xeon).", "Our DFT code, r²SCAN single point with band energies, 2 runs (16 atoms, 48 k-points): 11 s (bands at 18 k-points) and 12 s (bands at 33 k-points) on 4 vCPUs (AMD EPYC).", "Our DFT code, HSE06 single point with band energies (16 atoms, 30 k-points, bands at 2 k-points): 53 s on 16 vCPUs (AMD EPYC).", "Our DFT code, r²SCAN single point with band energies (16 atoms, 96 k-points, bands at 4 k-points): 9 s on 4 vCPUs (AMD EPYC).", "Our DFT code, r²SCAN DFPT Γ-point phonons, permittivity and Born charges with their ground state (16 atoms, 48 k-points, further k-points of its own for the field's response): 30 s on 16 vCPUs (AMD EPYC).", "pydefect, finite-size charge corrections, 37 runs: 2 to 4 s each on 4 vCPUs, summing to 86 s.", "Its runs, timed or not, include those on the perfect crystal, and the semilocal search for the defect's structures."]}}